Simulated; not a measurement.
{"formula": "MgAl2C2", "space_group": "P-3m1", "property": "point defect", "of": {"defect": "Si on Al's site"}, "method": {"name": "HSE06 supercell at one k-point, with the atoms held where r²SCAN left them after a search in PBEsol, and corrected for its size", "program": "VASP 6.6.1, with our DFT code for the band gap and the permittivities, and pydefect 0.10.1 for the correction", "known_error": "Twenty donors' levels were 0.13 eV from measured ones on average, but the eight deeper than 0.1 eV were 0.3 off and the worst 1.2."}, "notes": ["Charges from +1 to −1 were calculated, in a supercell of 90 atoms whose images lie 10.1 Å apart. There, at one mean-value k-point, away from Γ, VASP relaxed twelve defect structures with PBEsol, and then, with r²SCAN, the best at each charge that the defect held. A relaxation stops, often at its first step in the second functional, once it is predicted to gain under 4 meV more in the first or 8 meV in the second, and that gain is counted. One that runs out of steps may have up to 50 meV left. The size correction (after Kumagai and Oba) uses a static permittivity of 15 to 30 by axis.", "Only the nearest neighbours are listed, so longer bonds may be left out.", "The remaining notes are on the crystal's structure and ground state.", "The gap in r²SCAN is typically 20 to 30% too narrow, by our tests."], "caution": "Some of these results are doubtful; see the notes after them.", "structure": {"cell": {"a": 3.373, "c": 5.785}, "sites": [["Mg", "1a", 0, 0, 0], ["Al", "2d", "1/3", "2/3", 0.3506], ["C", "2d", "1/3", "2/3", 0.7296]], "relaxed_in": "r²SCAN", "starting_structure": "a measured one from the Crystallography Open Database"}, "values": {"host_band_gap_eV": 2.49, "stable_charges": [1, 0], "transition_levels": [{"charges": "+1/0", "above_valence_band_eV": 2.48, "below_conduction_band_eV": 0.01, "kind": "shallow donor"}]}, "ground_state": {"method": "r²SCAN", "program": "our DFT code", "energy_above_hull_meV_per_atom": 0, "magnetic_order": "none"}, "notes_on_the_results": {"notes": ["VASP then ran HSE06 on two of the defect's structures and on the perfect cell, with the atoms held. Those are the states that were stable in r²SCAN or might become so, and the hybrid hasn't tested any other charge. The valence-band top is the perfect cell's highest level, moved by r²SCAN's step from its k-point to the true top, and the gap of 2.5 eV is HSE06's by our DFT code.", "As the Fermi level rises through the gap, the defect's charge goes from +1 to 0. (+1/0) is shallow: no deeper state of its electron was found, and a hydrogen-like model with a calculated band mass of 0.37 free-electron masses binds it by roughly 0.014 eV. No negative state was found to be stable in the gap.", "Counting from the valence-band top, the study from r²SCAN's energies, in the same gap, has (+1/0) shallow, about 0.014 eV from the conduction-band bottom by a hydrogen-like model.", "At a charge of +1, it has 4 C at 1.90 to 2.03 Å, where Al had 4 C at 2.00 to 2.19 Å.", "A shallow level's depth isn't the hybrid's own, since the model takes its mass and permittivity from the study in r²SCAN. HSE06 often makes so wide a gap too narrow, by a few tenths of an eV or, in the widest, by over 2 eV, so levels may lie further from one edge or both than is given, and one just inside the true gap may be missed."]}, "run_times": {"this_property": ["Our DFT code, r²SCAN single point (5 atoms, 196 k-points): 5 s on 4 vCPUs (AMD EPYC).", "Our DFT code, HSE06 single point with band energies (5 atoms, 196 k-points, bands at 3 k-points): 16 s on 16 vCPUs (AMD EPYC).", "Our DFT code, r²SCAN single point with band energies (5 atoms, 375 k-points, bands at 4 k-points): 3 s on 4 vCPUs (Intel Xeon 6975P-C).", "Our DFT code, r²SCAN DFPT Γ-point phonons, permittivity and Born charges with their ground state (5 atoms, 196 k-points, further k-points of its own for the field's response): 10 s on 4 vCPUs (AMD EPYC 9R45).", "pydefect, finite-size charge corrections, 13 runs: 1 to 5 s each on 4 vCPUs (AMD EPYC), summing to 39 s.", "Its runs, timed or not, include those on the perfect crystal, and the semilocal search for the defect's structures."]}}